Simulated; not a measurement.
{"formula": "AgNiRuF6", "space_group": "P-31c", "property": "magnetic ordering temperature, exchange couplings and magnons", "method": {"name": "r²SCAN+U (U = 2.4 eV on Ni) fit to collinear orders' energies, with a classical Monte Carlo", "program": "The DFT code and UppASD 6.0.2", "known_error": "On oxides and fluorides with a U it was mostly too low, and came within a quarter of the measured ordering temperature for 7 of 9 in our first test but only 1 of 11 in a second, where it gave 0.1 to 2 times the measured one, and it was far too high for a ferromagnetic iodide."}, "notes": ["These values belong to the calculated collinear order, which may well not be the real one, and another order would have others.", "The couplings are from the energies of collinear orders, with the relaxed crystal held. 15 runs were made, in cells of up to 36 atoms. The k-meshes have 54 to 75 points.", "The Curie–Weiss temperature is much rougher than an ordering temperature, and can have the wrong sign where couplings compete.", "With a U the couplings and magnons may still be too strong. Classical spins order too low, which can hide that in the temperature.", "The remaining notes are on the crystal's structure and ground state.", "r²SCAN+U can choose the wrong magnetic order, or give one to a crystal that really has none."], "caution": "Some of these results are doubtful; see the notes after them.", "values": {"curie_temperature_K": null}, "structure": {"cell": {"a": 5.315, "c": 10.381}, "sites": [["Ag", "2b", 0, 0, 0], ["Ni", "2c", "1/3", "2/3", 0.25], ["Ru", "2d", "2/3", "1/3", 0.25], ["F", "12i", 0.0012, 0.3558, 0.6485]], "relaxed_in": "r²SCAN+U (U = 2.4 eV on Ni)", "starting_structure": "a calculated one from the Alexandria database"}, "ground_state": {"method": "r²SCAN+U", "program": "dft", "energy_above_hull_meV_per_atom": 56, "magnetic_order": "ferromagnetic", "kind_of_order_is_decided_in_this_method": false}, "notes_on_the_results": {"notes": ["Those differ slightly, which adds to the error of any difference between the runs, and can by itself fail a check.", "The fit is too poor for any of the figures below to be given as a value. Such a misfit comes from couplings of more than two spins, from orbitals that are filled differently in different orders, or from longer couplings than could be fitted.", "They are fitted to E = −Σ J e·e over pairs of unit vectors, so a positive J favours parallel spins. There are 7 couplings, out to 6.1 Å, which take in those of longer bonds. Of the couplings, 4 are too small to tell from none, and taken as none. The fit misses the energies by 0.05 meV per spin, where those energies span 0.50 meV per spin. The spins are Ni 2.0 and Ru 1.0 μB, by the orders' net moments.", "The chief couplings in meV, each with the first atom's number of such neighbours: Ni–Ru +0.13 (3 at 3.07 Å); Ni–Ni −0.05 (6 at 5.31 Å); Ru–Ru −0.04 (6 at 5.31 Å).", "All of one atom's couplings add up to: Ni +0.12, Ru +0.16 meV.", "Cooled in UppASD, the model ends in a spiral or canted state, 0.05 meV per spin below this order. That gain is 39.5% of the cooled state's energy. In that state the Ni–Ru pairs at 3.07 Å that are parallel in this order have a mean cosine of +0.50, and the Ni–Ni pairs at 5.31 Å that are parallel in this order have a mean cosine of −0.12. The gain is under twice what the fit misses its own energies by, so it doesn't show which state is really lower.", "In a classical Monte Carlo (UppASD) the cooled state orders at 0.07 K, against 0.90 K in mean field. That state isn't the collinear order that was calculated. In two directions or three the order has next to no stiffness against a slow twist, since its couplings are weak there, or cancel. The Monte Carlo's figure then rests on what little holds the order together, and on the shape of the sample that was simulated, so it isn't given as a value. Whether and where the real crystal orders would also depend on quantum fluctuations and on the anisotropy, which is left out. The Curie–Weiss temperature is +0.18 K for these classical spins.", "With the same couplings, quantum spins that all had one S would have mean-field and Curie–Weiss temperatures (S + 1)/S times as large as these classical ones. But the model's moments differ in size, and if the real spins do too, no such factor holds.", "The remaining notes are on the crystal's structure and ground state.", "The magnetic order is undecided, since the lowest states are too close to rank with confidence.", "The gap depends on the order: in r²SCAN+U and on the same k-points, another state, with opposed spins and no net moment, has a gap that is 0.06 eV wider.", "The crystal has moments on Ru, which has no U, and in our tests on such compounds the gap in r²SCAN+U was typically a third of HSE06's.", "The ground state leaves out spin–orbit coupling, which is strong on Ru, and can change or remove the moments, and with them the order and any gap."]}, "run_times": {"this_property": ["r²SCAN+U single point, 5 runs (18 atoms, 75 k-points, spin-polarised): 19 to 36 s each on 4 vCPUs (AMD EPYC), summing to 2.4 min.", "r²SCAN+U single point, 9 runs (36 atoms, 54 k-points, spin-polarised): 27 to 76 s each on 16 vCPUs (AMD EPYC), summing to 7.7 min.", "r²SCAN+U single point (18 atoms, 75 k-points, spin-polarised): 35 s on 4 vCPUs (AMD EPYC).", "UppASD, classical Heisenberg Monte Carlo temperature scan with the model's ground state (4 spins and 18 couplings per cell, supercells of some thousands of spins): 39 s on 16 vCPUs (Intel Xeon).", "Together these used 2.4 vCPU-hours."]}}